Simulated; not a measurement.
{"formula": "C6H6FeN3O2S", "space_group": "P-1", "property": "Bader charges", "method": {"name": "r²SCAN+rVV10, with Bader's analysis of the density", "program": "our DFT code", "known_error": "In our tests on over 100 crystals, our DFT code's and VASP's mean charges of an element differed by 0.01 e in the median, and by about 0.3 e at most, in perchlorates, where our DFT code's match a calculation with all the electrons."}, "notes": ["Sites are numbered by element in the order of the structure's list, and are given only where an element's atoms differ by 0.05 e or more.", "A Bader charge is not an oxidation state: in a salt it's usually smaller, and in an alloy it also counts how the atoms share the space.", "Our own script averages the atoms' charges, and gives any maximum of the density on a bond between two like atoms of a non-metal or metalloid to those atoms."], "caution": "The crystal's structure or ground state is in some doubt; see the notes after the results.", "values": {"mean_charges_e": {"Fe": 0.99, "C": 0.15, "O": -0.44, "N": -0.39, "H": 0.07, "S": -0.25}, "charges_of_unlike_sites_e": {"C1": 0.47, "C2": -0.03, "C3": 0.56, "C4": -0.04, "C5": -0.03, "C6": 0.0, "N1": 0.08, "N2": -1.29, "N3": 0.04, "H1": 0.05, "H2": 0.11, "H3": 0.06, "H4": 0.07, "H5": 0.03, "H6": 0.08}, "mean_basin_volumes_Å3": {"Fe": 10.9, "C": 10.1, "O": 16.2, "N": 13.5, "H": 6.3, "S": 24.2}}, "structure": {"cell": {"a": 6.343, "b": 6.827, "c": 10.463, "alpha": 73.65, "beta": 86.89, "gamma": 71.43}, "sites": [["Fe", "2i", 0.1132, 0.4719, 0.3957], ["C", "2i", 0.2749, 0.0766, 0.6834], ["C", "2i", 0.2769, 0.7486, 0.0254], ["C", "2i", 0.3581, 0.8618, 0.8983], ["C", "2i", 0.3509, 0.0423, 0.2356], ["C", "2i", 0.4189, 0.1478, 0.1152], ["C", "2i", 0.4936, 0.0728, 0.6598], ["O", "2i", 0.0925, 0.503, 0.8391], ["O", "2i", 0.4387, 0.5811, 0.65], ["N", "2i", 0.0221, 0.5177, 0.7354], ["N", "2i", 0.2074, 0.9738, 0.7975], ["N", "2i", 0.3775, 0.4442, 0.3817], ["H", "2i", 0.1964, 0.6397, 0.0065], ["H", "2i", 0.1783, 0.0472, 0.2475], ["H", "2i", 0.1524, 0.863, 0.0681], ["H", "2i", 0.3013, 0.2368, 0.0317], ["H", "2i", 0.4135, 0.6571, 0.0988], ["H", "2i", 0.4576, 0.8444, 0.4351], ["S", "2i", 0.0491, 0.2188, 0.5605]], "relaxed_in": "r²SCAN+rVV10", "starting_structure": "a measured one from the Crystallography Open Database"}, "ground_state": {"method": "r²SCAN+rVV10", "program": "our DFT code", "energy_above_hull_meV_per_atom": 400, "magnetic_order": "none"}, "notes_on_the_results": {"notes": ["The remaining notes are on the crystal's structure and ground state.", "Its volume ends 5% smaller than in the measured structure from which it began. The calculation leaves out thermal and zero-point expansion.", "In our tests on crystals of molecules, so narrow a gap in r²SCAN+rVV10 was typically 40 to 50% narrower than HSE06's."]}, "run_times": {"this_property": ["Our DFT code, r²SCAN+rVV10 single point with Bader charges (38 atoms, 108 k-points): 29 s on 16 vCPUs (AMD EPYC)."]}}